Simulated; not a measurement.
{"material": "amorphous SiO₂/largely crystalline HfO₂ with an oxide layer of 50% Ce and 50% Ga", "family": "dipole layers between amorphous silica and largely crystalline hafnia", "design": {"dopant": "Ce", "codopant": "Ga", "share": 50}, "added_cations_1e14_per_cm2": {"Ce": 3.63, "Ga": 3.63}, "method": "Learned potentials made this structure. NEP89 quenched the two films, and PET-MAD relaxed them, and then, with every mass set to 25 u, melted the middle of the stack at 5000 K, held it at 3200 K for 4.5 ps, cooled it to 1400 K in 9 ps and then to 100 K, and relaxed it. r²SCAN at 500 eV (PAW, Γ point, dipole correction) then relaxed it for up to 12 steps, towards 0.12 eV/Å. Atoms tagged 0 stayed where the potentials put them, and those tagged 2 moved as one body. The undoped stacks' and crystalline oxides' values were calculated beforehand in the DFT code, with the same PAW files. A threshold shift is the vacuum step of a blank, which is the same stack with a layer of HfO₂, less this stack's.", "check_against_measurements": "This method missed its check: for six elements, differences between mean shifts were 0.32 V off, where 0.25 was allowed and predicting no change gives 0.44. That supports a large change's direction, and not its size. The other quantities are unchecked. No measured shift was compared for Ce. No measured shift was compared for Ga.", "limits": "There is no silicon channel, gate metal or fixed charge, and the layer was put at the interface by hand. The potentials have no explicit long-range electrostatics. PET-MAD's energies favour large dipoles more than r²SCAN's do, so it probably exaggerates differences between layers. The slab's free faces can set its gap. The melt's height is fixed by an assumed volume for each oxide, which the added thickness mostly repeats.", "note": "This is one small glass. Its step scatters from glass to glass by 0.6 to 1.2 V, depending on the layer, so only the mean of many is a prediction. A state's shares are as the DFT code divides it among the atoms, and another division would give other shares.", "zero_of_the_shifts": "The blank only adds HfO₂ to HfO₂, which should shift nothing, yet its vacuum step lies 0.26 ± 0.05 V from that of the stack with no layer, for an unknown cause. So the zero of these shifts is unsure by about that much, and those from the blank were mostly more negative than the measured ones. This layer's mean shift is negative from the blank and positive from the stack with no layer, so the calculation doesn't show which way it moves a threshold.", "threshold_shift_of_all_cells_V": {"mean": -0.253, "standard_error": 0.059, "cells": 126, "mean_from_the_stack_with_no_layer": 0.024}, "r2SCAN": {"vacuum_step_hafnia_less_silica_eV": -1.52, "slab_gap_eV": 1.806, "highest_filled_state_shares": {"O": 0.94, "Si": 0.02, "Hf": 0.03, "Ce": 0.02, "Ga": 0.0}, "lowest_empty_state_shares": {"O": 0.03, "Si": 0.0, "Hf": 0.0, "Ce": 0.97, "Ga": 0.0}, "threshold_shift_V": -0.088, "largest_force_left_eV_per_angstrom": 0.107, "dopants": {"Ce": {"effective_coordination_number": 4.29, "oxygen_bond_angstrom": 2.189, "share_of_its_oxygens_on_Si": 0.5, "share_of_its_oxygens_on_Hf": 0.21}, "Ga": {"effective_coordination_number": 3.98, "oxygen_bond_angstrom": 1.867, "share_of_its_oxygens_on_Si": 0.5, "share_of_its_oxygens_on_Hf": 0.38}}, "Si_O_Si_bridges": 41, "oxygens_on_one_Si": 14, "O_O_bonds": 0}, "structure_from_the_learned_potentials": {"cell_angstrom": [10.5, 10.5, 29.0], "elements": "O O O Si O Si O Si O O O Si Si O Si O Si O O Si O O O Si Si O O O Si Si O Si O Si O Si O Si O Si O O Si O Si O O O O Si O O O O O O O O O O Si O Si O Si O O O O O Si O Hf Hf O Hf O O O O O O Hf O Hf Hf O Hf O Hf O O O O O Hf Hf Hf O O Hf O Hf O O O O Hf Hf O O O Hf O O O Hf O O Hf O O O Hf O O O O O O Hf O Hf O O O Hf O O Hf O O Hf O O O Ce O O Ga O O O O O Ce Ga Ce O Ga Ga O O Ce O O", "tags": "1110100110100011111010010000001110010101011001001011010100111100100011102221121221221211112211121112121211212121221211222122212121112122121212211111111111111111111111", "positions_angstrom": [[2.342, 5.919, 9.86], [1.04, 4.942, 11.957], [4.603, 0.268, 9.867], [3.048, 6.274, 8.492], [6.064, 6.835, 12.246], [3.704, 4.766, 6.026], [3.866, 1.414, 7.537], [3.472, 10.099, 10.843], [3.691, 5.395, 11.88], [5.513, 8.206, 5.412], [4.432, 4.545, 14.72], [8.765, 9.824, 6.344], [5.03, 0.634, 8.354], [2.208, 0.648, 5.588], [0.065, 9.29, 15.554], [8.363, 8.196, 11.487], [5.629, 7.178, 9.082], [0.298, 7.79, 12.178], [8.388, 1.644, 9.93], [8.962, 6.721, 6.536], [5.18, 2.173, 13.743], [8.94, 5.704, 7.815], [10.147, 10.12, 5.5], [5.299, 5.572, 11.574], [7.987, 1.631, 8.331], [7.657, 6.452, 5.565], [0.04, 3.918, 8.973], [5.44, 9.821, 7.462], [5.764, 9.775, 5.855], [8.961, 4.293, 8.612], [7.102, 0.621, 16.409], [6.749, 8.214, 11.671], [0.891, 1.335, 9.224], [3.611, 1.467, 5.936], [2.461, 5.691, 5.424], [5.548, 3.737, 13.866], [8.666, 0.412, 7.534], [8.466, 3.72, 13.914], [1.766, 6.825, 7.67], [0.932, 10.189, 9.17], [6.324, 6.992, 7.609], [8.32, 4.212, 10.12], [2.35, 4.896, 11.081], [6.371, 1.542, 8.404], [6.106, 6.777, 6.004], [9.826, 10.334, 12.304], [8.414, 3.063, 7.682], [5.112, 5.533, 5.6], [2.27, 9.677, 9.867], [1.471, 6.856, 6.061], [6.261, 8.289, 10.081], [10.239, 9.389, 9.947], [4.819, 0.511, 5.26], [5.562, 5.762, 9.957], [8.879, 8.308, 6.941], [2.886, 0.651, 11.955], [3.632, 4.993, 7.647], [3.628, 3.132, 5.614], [3.854, 8.77, 11.686], [10.372, 2.628, 11.214], [9.816, 8.914, 11.483], [4.016, 10.169, 14.404], [1.202, 9.896, 6.006], [1.726, 8.403, 5.527], [8.745, 2.853, 10.965], [1.096, 9.805, 7.611], [4.09, 7.516, 8.69], [7.354, 10.024, 5.528], [8.244, 2.89, 12.485], [2.282, 3.386, 10.379], [0.844, 2.812, 9.881], [10.402, 6.494, 5.794], [4.197, 9.432, 23.306], [9.454, 9.427, 23.318], [5.343, 0.679, 23.74], [3.347, 9.476, 19.604], [1.818, 4.146, 19.946], [0.417, 2.427, 21.922], [9.65, 7.648, 19.968], [5.669, 5.931, 21.921], [5.34, 4.182, 23.735], [4.336, 7.66, 19.669], [4.193, 5.928, 23.305], [8.199, 2.427, 21.735], [5.902, 0.852, 18.181], [1.534, 0.679, 22.204], [7.096, 4.177, 20.124], [0.615, 7.789, 18.371], [6.513, 7.606, 16.139], [8.451, 6.033, 19.573], [0.42, 9.428, 21.923], [8.195, 5.93, 21.734], [1.842, 0.728, 20.105], [9.597, 4.315, 19.357], [1.845, 2.324, 18.106], [1.529, 7.678, 22.2], [5.778, 4.205, 18.501], [3.238, 2.408, 19.606], [7.012, 7.668, 20.098], [2.903, 0.684, 23.679], [0.594, 0.646, 18.426], [0.096, 7.673, 23.733], [3.142, 5.929, 19.589], [5.339, 7.679, 23.737], [4.654, 2.488, 17.999], [7.535, 8.838, 18.024], [8.158, 0.679, 23.697], [5.836, 7.632, 18.27], [4.194, 2.428, 23.308], [4.392, 0.707, 19.762], [2.942, 5.925, 21.716], [9.225, 2.557, 14.828], [1.531, 4.177, 22.201], [2.948, 9.44, 21.718], [4.943, 9.513, 17.887], [5.674, 9.432, 21.926], [8.504, 2.536, 19.568], [9.426, 6.626, 17.668], [2.9, 4.18, 23.674], [9.451, 2.424, 23.318], [0.414, 5.926, 21.918], [7.153, 2.655, 18.099], [8.154, 7.679, 23.691], [6.785, 4.179, 22.217], [0.096, 4.176, 23.736], [7.092, 0.619, 19.849], [2.947, 2.426, 21.717], [9.633, 0.809, 19.863], [2.9, 7.681, 23.669], [1.383, 4.317, 16.205], [8.533, 9.405, 19.676], [4.436, 5.799, 17.86], [9.449, 5.925, 23.317], [9.752, 2.297, 17.762], [8.153, 4.178, 23.691], [8.203, 9.436, 21.735], [0.748, 4.018, 18.056], [0.101, 0.676, 23.738], [1.864, 7.674, 20.066], [6.789, 0.68, 22.221], [3.954, 7.565, 14.896], [5.674, 2.429, 21.927], [6.784, 7.68, 22.218], [4.356, 4.202, 19.918], [6.978, 5.864, 18.183], [0.996, 9.68, 14.259], [5.854, 9.283, 14.931], [5.852, 4.264, 12.325], [6.435, 9.279, 12.856], [3.655, 1.273, 13.538], [7.011, 3.922, 14.599], [9.061, 8.695, 15.274], [0.881, 8.158, 16.36], [9.951, 9.466, 18.24], [2.06, 2.042, 14.079], [0.37, 1.28, 13.421], [0.178, 6.09, 13.044], [2.661, 8.365, 13.466], [1.697, 5.968, 18.126], [8.333, 7.736, 16.651], [8.751, 1.486, 16.298], [1.629, 6.489, 14.152], [1.973, 9.555, 18.207], [2.908, 5.67, 15.744], [9.291, 5.086, 13.717], [10.342, 0.357, 16.133]]}, "structure_after_r2SCAN": {"cell_angstrom": [10.5, 10.5, 29.0], "elements": "O O O Si O Si O Si O O O Si Si O Si O Si O O Si O O O Si Si O O O Si Si O Si O Si O Si O Si O Si O O Si O Si O O O O Si O O O O O O O O O O Si O Si O Si O O O O O Si O Hf Hf O Hf O O O O O O Hf O Hf Hf O Hf O Hf O O O O O Hf Hf Hf O O Hf O Hf O O O O Hf Hf O O O Hf O O O Hf O O Hf O O O Hf O O O O O O Hf O Hf O O O Hf O O Hf O O Hf O O O Ce O O Ga O O O O O Ce Ga Ce O Ga Ga O O Ce O O", "tags": "1110100110100011111010010000001110010101011001001011010100111100100011102221121221221211112211121112121211212121221211222122212121112122121212211111111111111111111111", "positions_angstrom": [[2.378, 5.912, 9.877], [1.143, 4.901, 11.968], [4.637, 0.283, 9.865], [3.048, 6.274, 8.492], [6.132, 6.805, 12.184], [3.704, 4.766, 6.026], [3.866, 1.414, 7.537], [3.512, 10.094, 10.799], [3.815, 5.254, 11.819], [5.513, 8.206, 5.412], [4.652, 4.508, 14.591], [8.765, 9.824, 6.344], [5.03, 0.634, 8.354], [2.208, 0.648, 5.588], [0.313, 9.399, 15.292], [8.41, 8.212, 11.468], [5.634, 7.173, 9.063], [0.371, 7.858, 12.112], [8.405, 1.64, 9.926], [8.962, 6.721, 6.536], [5.372, 2.126, 13.659], [8.94, 5.704, 7.815], [10.147, 10.12, 5.5], [5.406, 5.516, 11.506], [7.987, 1.631, 8.331], [7.657, 6.452, 5.565], [0.04, 3.918, 8.973], [5.44, 9.821, 7.462], [5.764, 9.775, 5.855], [8.961, 4.293, 8.612], [7.407, 0.666, 16.137], [6.795, 8.196, 11.612], [0.91, 1.352, 9.16], [3.611, 1.467, 5.936], [2.461, 5.691, 5.424], [5.757, 3.687, 13.756], [8.666, 0.412, 7.534], [8.638, 3.82, 13.834], [1.766, 6.825, 7.67], [0.936, 10.211, 9.15], [6.324, 6.992, 7.609], [8.342, 4.214, 10.125], [2.433, 4.841, 11.057], [6.371, 1.542, 8.404], [6.106, 6.777, 6.004], [9.862, 10.394, 12.265], [8.414, 3.063, 7.682], [5.112, 5.533, 5.6], [2.269, 9.716, 9.872], [1.471, 6.856, 6.061], [6.302, 8.282, 10.035], [10.236, 9.43, 9.917], [4.819, 0.511, 5.26], [5.613, 5.74, 9.896], [8.879, 8.308, 6.941], [2.982, 0.61, 11.963], [3.632, 4.993, 7.647], [3.628, 3.132, 5.614], [3.926, 8.734, 11.564], [10.424, 2.626, 11.162], [9.846, 8.967, 11.458], [4.124, 10.229, 14.402], [1.202, 9.896, 6.006], [1.726, 8.403, 5.527], [8.792, 2.85, 10.937], [1.096, 9.805, 7.611], [4.09, 7.516, 8.69], [7.354, 10.024, 5.528], [8.362, 2.91, 12.472], [2.329, 3.353, 10.322], [0.879, 2.817, 9.826], [10.402, 6.494, 5.794], [4.661, 9.53, 22.986], [9.918, 9.526, 22.998], [5.807, 0.778, 23.42], [3.762, 9.563, 19.282], [2.27, 4.248, 19.639], [0.881, 2.526, 21.602], [10.095, 7.74, 19.644], [6.133, 6.029, 21.601], [5.804, 4.28, 23.415], [4.771, 7.764, 19.388], [4.657, 6.027, 22.986], [8.663, 2.526, 21.415], [6.306, 0.941, 17.898], [1.998, 0.778, 21.884], [7.523, 4.244, 19.79], [1.037, 7.884, 18.045], [6.846, 7.623, 15.878], [8.895, 6.124, 19.266], [0.884, 9.527, 21.603], [8.659, 6.029, 21.414], [2.289, 0.818, 19.786], [10.025, 4.409, 19.103], [2.277, 2.425, 17.801], [1.993, 7.776, 21.88], [6.213, 4.297, 18.168], [3.676, 2.513, 19.288], [7.458, 7.751, 19.788], [3.367, 0.782, 23.359], [1.023, 0.747, 18.14], [0.56, 7.772, 23.413], [3.583, 6.027, 19.279], [5.803, 7.778, 23.417], [5.091, 2.588, 17.692], [7.962, 8.901, 17.707], [8.622, 0.778, 23.377], [6.257, 7.695, 18.001], [4.658, 2.527, 22.988], [4.821, 0.791, 19.435], [3.406, 6.024, 21.397], [9.49, 2.72, 14.722], [1.995, 4.276, 21.881], [3.412, 9.538, 21.398], [5.36, 9.58, 17.538], [6.138, 9.53, 21.606], [8.934, 2.616, 19.277], [9.858, 6.703, 17.356], [3.364, 4.279, 23.354], [9.915, 2.523, 22.998], [0.878, 6.024, 21.598], [7.621, 2.721, 17.738], [8.618, 7.778, 23.371], [7.249, 4.278, 21.897], [0.56, 4.274, 23.416], [7.534, 0.729, 19.533], [3.411, 2.525, 21.397], [10.074, 0.894, 19.578], [3.364, 7.78, 23.349], [1.624, 4.417, 15.927], [8.969, 9.488, 19.357], [4.878, 5.906, 17.584], [9.913, 6.024, 22.997], [10.184, 2.391, 17.518], [8.617, 4.277, 23.371], [8.667, 9.535, 21.416], [1.134, 4.098, 17.788], [0.565, 0.775, 23.418], [2.302, 7.782, 19.736], [7.253, 0.779, 21.901], [4.227, 7.635, 14.761], [6.138, 2.528, 21.607], [7.248, 7.779, 21.898], [4.804, 4.297, 19.595], [7.429, 5.946, 17.873], [1.199, 9.842, 13.985], [5.987, 9.323, 14.854], [6.038, 4.224, 12.225], [6.438, 9.288, 12.759], [3.782, 1.315, 13.505], [7.184, 3.93, 14.544], [9.376, 8.71, 14.988], [1.254, 8.318, 16.034], [10.383, 9.568, 17.937], [2.216, 2.162, 13.954], [0.506, 1.39, 13.29], [0.326, 6.172, 12.951], [2.819, 8.468, 13.383], [2.135, 6.061, 17.81], [8.678, 7.734, 16.347], [9.004, 1.624, 16.139], [1.852, 6.576, 13.973], [2.398, 9.653, 17.879], [3.192, 5.747, 15.518], [9.387, 5.221, 13.617], [10.554, 0.464, 15.832]]}, "run_times": ["melt and quench of 2 cells with the learned potential PET-MAD, 64 runs (166 atoms): 2,570 to 5,156 s each on 4 vCPUs (AMD EPYC, Intel Xeon).", "r²SCAN relaxation, 128 runs (166 atoms): 388 to 4,850 s each on 16 vCPUs (AMD EPYC, Intel Xeon).", "HSE06 single point, 4 runs (166 atoms): 879 to 1,239 s each on 16 vCPUs (AMD EPYC, Intel Xeon)."]}